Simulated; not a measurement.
{"formula": "Hf2NiRuSb2", "space_group": "I-42d", "property": "piezoelectric response", "method": {"name": "r²SCAN, from the Berry phases and stresses of strained cells, the Born charges and the vibrations at Γ, at 0 K", "program": "dft", "known_error": "In our tests of r²SCAN on three crystals like wurtzite, d₃₃ was 2 to 20% from the measured one, and a soft crystal's coefficients, or those whose electrons' and atoms' parts largely cancel, can be much further off."}, "notes": ["The coefficients are the independent ones of one domain, in Voigt's notation, with x along a and y in the plane of a and b. e is for a held strain, and d for a free crystal. Both change sign in the inverted crystal.", "The values leave out spin–orbit coupling."], "caution": "The crystal's structure or ground state is in some doubt; see the notes after the results.", "structure": {"cell": {"a": 6.184, "c": 12.343}, "sites": [["Hf", "8d", 0.2479, 0.25, 0.125], ["Ni", "4a", 0, 0, 0], ["Ru", "4b", 0, 0, 0.5], ["Sb", "8d", 0.7551, 0.25, 0.125]], "relaxed_in": "r²SCAN", "starting_structure": "a calculated one from the Open Quantum Materials Database"}, "values": {"largest_longitudinal_e_C_per_m2": 0.31, "largest_longitudinal_d_pC_per_N": 2.1, "largest_shear_d_pC_per_N": 3.7, "size_of_hydrostatic_d_pC_per_N": 0.0, "largest_longitudinal_g_mV_m_per_N": 9.8, "largest_thickness_coupling_k2_percent": 0.2, "largest_shear_thickness_coupling_k2_percent": 0.5, "largest_clamped_film_e31f_C_per_m2": 0.32, "largest_harvesting_figure_GPa": 0.47, "e_C_per_m2": {"e14": 0.27, "e36": 0.28}, "d_pC_per_N": {"d14": 3.5, "d36": 3.7}, "elastic_constants_GPa": {"C11": 254, "C12": 96.0, "C13": 95.7, "C33": 251, "C44": 75.2, "C66": 74.8}}, "ground_state": {"method": "r²SCAN", "program": "dft", "energy_above_hull_meV_per_atom": 0, "magnetic_order": "none"}, "notes_on_the_results": {"notes": ["The longitudinal e is largest in size along (x, y, z) = (0.58, 0.58, 0.58), at +0.31 C/m². Of that, +0.15 comes from the electrons with the atoms held, and +0.16 from the atoms' shifts, to which the vibration at 213 cm⁻¹ (60% Ni, 21% Ru and 14% Sb, by kinetic energy) gives +0.17.", "A plate's most nearly longitudinal thickness vibration has a coupling k² of up to 0.2%, with the plate's normal along (x, y, z) = (0.58, 0.58, 0.58). Along it, the static permittivity with the cell held is 23.9, and the stiffness against stretching is 248 GPa. A shear thickness vibration's k² is up to 0.5%, with the normal along (x, y, z) = (0.71, 0.00, 0.70). Its motion is along (x, y, z) = (0.00, 1.00, 0.00), with an e of 0.27 C/m² in size and a stiffness at zero field of 75.0 GPa. The static permittivity along that normal is 23.9.", "In a film that its substrate holds in the plane, the transverse coefficient e₃₁,f, which is the charge on its faces for a stretch in the plane, is up to 0.32 C/m² in size, with the film's normal along (x, y, z) = (0.43, 0.43, 0.79). With that normal, e₃₁,f is −0.32 C/m² for a stretch along (x, y, z) = (0.71, −0.71, 0.00), against −0.11 for one across that. Of the −0.32, −0.16 comes from the electrons with the atoms held, and −0.16 from the atoms' shifts, to which the vibration at 216 cm⁻¹ (55% Ru, 26% Sb and 11% Ni, by kinetic energy) gives −0.33. The harvesting figure e₃₁,f²/ε is up to 0.47 GPa, with the normal along (x, y, z) = (0.43, 0.43, 0.79), where the film's relative permittivity is 24.1.", "In size, the largest longitudinal d is 2.1 pC/N, along (x, y, z) = (0.58, 0.58, 0.58). The largest voltage coefficient g of a plate with electrodes on its faces, which is d over the free crystal's permittivity, both along its normal, is 9.8 mV m/N, along (x, y, z) = (0.58, 0.58, 0.57). The largest shear coefficient of any cut is 3.7 pC/N in size, with the field along c, and the shear in the plane normal to the field. The crystal isn't polar, so an equal pressure on all sides gives no polarisation.", "The remaining notes are on the crystal's structure and ground state.", "Without spin–orbit coupling, a narrow gap in r²SCAN of a compound of Sb, Te, Hg or Tl can be too wide as well as too narrow."]}, "run_times": {"this_property": ["r²SCAN DFPT Γ-point phonons, permittivity and Born charges with their ground state (12 atoms, 5×5×5 k-mesh, further k-points of its own for the field's response): 3.4 min on 16 vCPUs (Intel Xeon).", "r²SCAN single point with Berry-phase polarisation (12 atoms, 8×8×8 k-mesh): 2.1 min on 4 vCPUs (Intel Xeon).", "r²SCAN single point with Berry-phase polarisation, 4 runs (12 atoms, 8×8×8 k-mesh): 49 s to 1.8 min each on 16 vCPUs (Intel Xeon), summing to 4.6 min.", "Together these used 2.3 vCPU-hours."]}}